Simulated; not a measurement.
{"formula": "La5YN6", "space_group": "C2/m", "property": "lattice thermal conductivity", "of": {"temperature_K": 300}, "method": {"name": "harmonic phonons by finite displacements in r²SCAN", "program": "Our DFT code for the forces and phonopy 4.13 for the interpolation, with our own scripts for the force constants and sums", "known_error": "In our tests of r²SCAN, 11 of 136 crystals with a measured structure had an imaginary mode, and in 7 crystals whose lowest mode was at 20i to 73i cm⁻¹, VASP's lay within 9 cm⁻¹ of it."}, "caution": "Some of these results are doubtful; see the notes after them.", "values": {"conductivity_W_per_m_K": null}, "structure": {"cell": {"a": 6.42, "b": 11.121, "c": 6.408, "beta": 109.45}, "sites": [["La", "2a", 0, 0, 0], ["La", "4g", 0, 0.3361, 0], ["La", "4h", 0, 0.1673, 0.5], ["Y", "2d", 0, 0.5, 0.5], ["N", "4i", 0.2609, 0, 0.7464], ["N", "8j", 0.2417, 0.3397, 0.7436]], "relaxed_in": "r²SCAN", "starting_structure": "a calculated one from the Alexandria database"}, "ground_state": {"method": "r²SCAN", "program": "our DFT code", "energy_above_hull_meV_per_atom": 36, "magnetic_order": "none"}, "notes_on_the_results": {"notes": ["No conductivity was calculated, since the Boltzmann equation needs every phonon to be real.", "There are imaginary modes at 3 of the 6 wavevectors that were calculated. The lowest calculated mode is 205i cm⁻¹ at Γ. It has 91% of its kinetic energy on N. N moves furthest. So the crystal would distort at 0 K, unless zero-point motion prevents it. Heat can make such a structure stable, which harmonic phonons can't show.", "The remaining notes are on the crystal's structure and ground state.", "In r²SCAN, a gap as narrow as this crystal's is often half the real one, or less."]}, "run_times": {"this_property": ["Our DFT code, r²SCAN single point, 100 runs: from 14 s (12 atoms, 256 k-points) to 49 s (24 atoms, 128 k-points) on 16 vCPUs, summing to 55 min.", "Our DFT code, r²SCAN DFPT permittivity and Born charges with their ground state (12 atoms, 192 k-points, further k-points of its own for the field's response): 2.7 min on 16 vCPUs (AMD EPYC).", "phonopy, phonon spectrum and thermal properties from given force constants (12 atoms): 5 s on 4 vCPUs (AMD EPYC).", "phonopy, phonon density of states from given force constants (12 atoms): 3 s on 4 vCPUs (AMD EPYC).", "Together these used 15 vCPU-hours."]}}